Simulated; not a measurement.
{"formula": "Tl3UGe2Te6", "space_group": "C2/m", "property": "magnetic ordering temperature, exchange couplings and magnons", "method": {"name": "r²SCAN+rVV10 fit to collinear orders' energies, with a classical Monte Carlo", "program": "The DFT code and UppASD 6.0.2", "known_error": "Our tests had too few crystals with such spins to give its error."}, "notes": ["These values belong to the calculated collinear order, which may well not be the real one, and another order would have others.", "The couplings are from the energies of collinear orders, with the relaxed crystal held. 10 runs were made, in cells of up to 24 atoms. The k-meshes have 30 to 32 points.", "The Curie–Weiss temperature is much rougher than an ordering temperature, and can have the wrong sign where couplings compete.", "With the same couplings, quantum spins S would have mean-field and Curie–Weiss temperatures (S + 1)/S times as large as these classical ones.", "The remaining notes are on the crystal's structure and ground state.", "A partly filled 5f shell has several states in r²SCAN, and a calculation can end in one that is up to 0.1 eV per atom above the lowest, with another gap and another ranking of the magnetic orders.", "The ground state's moments on uranium are the spins alone, without the orbital moments that spin–orbit coupling brings. The real moments on uranium, and their order, may be quite different, or they may vanish.", "r²SCAN+rVV10 can choose the wrong magnetic order, or give one to a crystal that really has none."], "caution": "Some of these results are doubtful; see the notes after them.", "structure": {"cell": {"a": 7.578, "b": 13.116, "c": 8.215, "beta": 107.87}, "sites": [["Tl", "2a", 0, 0, 0], ["Tl", "4g", 0, 0.3332, 0], ["U", "2d", 0, 0.5, 0.5], ["Ge", "4h", 0, 0.1677, 0.5], ["Te", "4i", 0.2384, 0, 0.7098], ["Te", "8j", 0.2346, 0.3337, 0.7064]], "relaxed_in": "r²SCAN+rVV10", "starting_structure": "a calculated one from the Alexandria database"}, "values": {"neel_temperature_K": null}, "ground_state": {"method": "r²SCAN+rVV10", "program": "dft", "energy_above_hull_meV_per_atom": 41, "magnetic_order": "antiferromagnetic"}, "notes_on_the_results": {"notes": ["The fit is too poor for any of the figures below to be given as a value. Such a misfit comes from couplings of more than two spins, from orbitals that are filled differently in different orders, or from longer couplings than could be fitted.", "They are fitted to E = −Σ J e·e over pairs of unit vectors, so a positive J favours parallel spins. There are 4 couplings, out to 9.3 Å, which take in those of longer bonds. Of the couplings, 2 are too small to tell from none, and taken as none. The fit misses the energies by 4.7 meV per spin, where those energies span 27 meV per spin. The spins are U 1.0 μB, as their shares of the net moment when all are parallel. Spin–orbit coupling is left out, and the functional describes the f moments of U badly, so what follows may be far from the truth.", "The chief couplings in meV, each with the first atom's number of such neighbours and how their spins lie: U–U −3.06 (4 at 7.57 Å, parallel), −7.28 (2 at 9.31 Å, opposed).", "All of one atom's couplings add up to: U +2.30 meV. In such a sum each counts as positive where it favours this order. In the model, parallel spins lie 15 meV per spin above this order, with the structure held.", "Cooled in UppASD, the model ends in another collinear order, 12 meV per spin below this order. That gain is 91.4% of the cooled state's energy. In that state the U–U pairs at 7.57 Å that are parallel in this order have a mean cosine of −1.00.", "In a classical Monte Carlo (UppASD) the cooled state orders at 71 K, against 104 K in mean field. That state isn't the collinear order that was calculated. The order's stiffness depends on distant couplings, which stand in for all longer ones, so the Monte Carlo's figure is rough. The Curie–Weiss temperature is −104 K for these classical spins.", "The remaining notes are on the crystal's structure and ground state.", "The ground state's band edges weren't searched for again with spin–orbit coupling, so its gap with that may be too wide.", "In r²SCAN+rVV10, a gap as narrow as this crystal's is often half the real one, or less."]}, "run_times": {"this_property": ["r²SCAN+rVV10 single point, 10 runs (24 atoms, spin-polarised): from 14 s to 54 s (both of those: 32 k-points) on 16 vCPUs, summing to 6.0 min.", "UppASD, classical Heisenberg Monte Carlo temperature scan with the model's ground state (2 spins and 6 couplings per cell, supercells of some thousands of spins): 22 s on 16 vCPUs (Intel Xeon).", "Together these used 1.7 vCPU-hours."]}}